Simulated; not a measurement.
{"formula": "LaCuO3", "space_group": "R-3c", "property": "Bader charges", "method": {"name": "r²SCAN, with Bader's analysis of the density", "program": "our DFT code", "known_error": "In our tests on over 100 crystals, our DFT code's and VASP's mean charges of an element differed by 0.01 e in the median, and by about 0.3 e at most, in perchlorates, where our DFT code's match a calculation with all the electrons."}, "notes": ["A Bader charge is not an oxidation state: in a salt it's usually smaller, and in an alloy it also counts how the atoms share the space.", "Our own script averages the atoms' charges, and gives any maximum of the density on a bond between two like atoms of a non-metal or metalloid to those atoms.", "The remaining notes are on the crystal's structure and ground state.", "The measured crystal that matches it was made under high pressure, and may be only metastable at normal pressure.", "r²SCAN can choose the wrong magnetic order, or give one to a crystal that really has none."], "caution": "The crystal's structure or ground state is in some doubt; see the notes after the results.", "structure": {"cell": {"a": 5.495, "c": 13.177}, "sites": [["La", "6a", 0, 0, 0.25], ["Cu", "6b", 0, 0, 0], ["O", "18e", 0.4471, 0, 0.25]], "relaxed_in": "r²SCAN", "starting_structure": "a measured one from the Crystallography Open Database"}, "values": {"mean_charges_e": {"La": 2.17, "Cu": 1.41, "O": -1.19}, "mean_basin_volumes_Å3": {"La": 17.1, "Cu": 7.1, "O": 11.1}}, "ground_state": {"method": "r²SCAN", "program": "our DFT code", "energy_above_hull_meV_per_atom": 0, "magnetic_order": "antiferromagnetic"}, "notes_on_the_results": {"notes": ["The remaining notes are on the crystal's structure and ground state.", "Without a U, the gap in r²SCAN of a compound with moments on an open d shell can be several times too narrow."]}, "run_times": {"this_property": ["Our DFT code, r²SCAN single point with Bader charges (10 atoms, 7×7×7 k-mesh, spin-polarised): 54 s on 4 vCPUs (AMD EPYC)."]}}